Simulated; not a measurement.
{"formula": "Ca2MgAg3", "space_group": "P-3m1", "property": "plasma frequency and Fermi velocity", "method": {"name": "r²SCAN", "program": "The DFT code and BoltzTraP2 26.3.1", "known_error": "In our tests on 28 metals, its plasma frequencies missed the measured ones by 13% in the median and were mostly too high, most of all in the magnets Fe and FeSn, at 1.7 and 2.6 times the measured."}, "notes": ["BoltzTraP2 interpolated the bands from 1429 irreducible k-points. The sums over the Fermi surface are at 300 K, without spin–orbit coupling. The plasma frequency is Drude's, unscreened. All electrons are taken to have one mean free path λ, which isn't calculated. Correlations that make electrons heavier are left out."], "caution": "The crystal's structure or ground state is in some doubt; see the notes after the results.", "structure": {"cell": {"a": 5.071, "c": 12.297}, "sites": [["Ca", "1a", 0, 0, 0], ["Ca", "1b", 0, 0, 0.5], ["Ca", "2d", "1/3", "2/3", 0.1789], ["Mg", "2d", "1/3", "2/3", 0.6641], ["Ag", "2c", 0, 0, 0.2563], ["Ag", "2d", "1/3", "2/3", 0.4268], ["Ag", "2d", "1/3", "2/3", 0.9047]], "relaxed_in": "r²SCAN", "starting_structure": "a calculated one from the Alexandria database"}, "values": {"plasma_frequency_eV": 4.75, "rms_fermi_velocity_1e5_m_per_s": 6.23, "resistivity_times_mean_free_path_1e-16_ohm_m2": 14.9, "lowest_plasma_frequency_eV": 4.64, "highest_plasma_frequency_eV": 4.8, "resistivity_times_mean_free_path_along_best_axis_1e-16_ohm_m2": 14.3, "resistivity_times_mean_free_path_along_worst_axis_1e-16_ohm_m2": 16.2}, "ground_state": {"method": "r²SCAN", "program": "dft", "energy_above_hull_meV_per_atom": 40, "magnetic_order": "none"}, "notes_on_the_results": {"notes": ["The plasma frequency is 4.80 eV in the ab plane and 4.64 along c, with a root mean square of 4.75. On their own k-mesh, these sums have 0.51 states per eV and atom at the Fermi level.", "The resistivity times λ is 14.3 × 10⁻¹⁶ Ω m² in the ab plane and 16.2 along c, with a harmonic mean of 14.9.", "The remaining notes are on the crystal's structure and ground state.", "Another structure of this formula, one from the Materials Project in space group P6_3/mmc, lies 14 meV per atom below the crystal."]}, "run_times": {"this_property": ["r²SCAN single point with band energies (12 atoms, 243 k-points, bands at 31 k-points): 45 s on 4 vCPUs (Intel Xeon).", "r²SCAN single point with band energies, 9 runs (12 atoms, 243 k-points): from 11 s (bands at 96 k-points) to 37 s (bands at 715 k-points) on 16 vCPUs, summing to 3.6 min.", "BoltzTraP2, band interpolation and Boltzmann transport, 5 runs (12 atoms): from 6 s (7 bands, 31 irreducible k-points) to 18 s (8 bands, 1,429 irreducible k-points) on 4 vCPUs (AMD EPYC), summing to 44 s.", "Together these used 63 vCPU-minutes."]}}